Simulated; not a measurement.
{"formula": "Rb3Na(BO3)2", "space_group": "P-3m1", "property": "effective masses", "method": {"name": "r²SCAN without spin–orbit coupling or phonons, as the bare bands' conductivity masses, averaged over each edge's carriers at 300 K", "program": "The DFT code and BoltzTraP2 26.3.1"}, "notes": ["A carrier's mass is the harmonic mean over directions.", "The distance to the next band is the least at one k-point, among the states within 0.1 eV of the edge.", "The masses are averaged over magnetic domains.", "The moments are held in their order, which a real crystal may have lost at 300 K. Another order, even of nearly the same energy, can halve or double a heavy mass.", "Values are capped at 50 mₑ. A heavier mass is only rough, and the interpolation's noise can make it far too light.", "The remaining notes are on the crystal's structure and ground state.", "r²SCAN can choose the wrong magnetic order, or give one to a crystal that really has none."], "caution": "Some of these results are doubtful; see the notes after them.", "values": {"electron_mass_mₑ": 13, "electron_masses_by_direction_mₑ": {"in the ab plane": 9.1, "along c": "over 50"}, "electron_density_of_states_mass_mₑ": 20, "effective_density_of_conduction_states_at_300_K_per_cm3": 2.2e+21, "distance_to_the_next_conduction_band_of_its_spin_eV": 0.0, "hole_mass_mₑ": 5.0, "hole_masses_by_direction_mₑ": {"in the ab plane": 3.4, "along c": "over 50"}, "hole_density_of_states_mass_mₑ": 8.3, "effective_density_of_valence_states_at_300_K_per_cm3": 6e+20, "distance_to_the_next_valence_band_of_its_spin_eV": 0.07}, "structure": {"cell": {"a": 5.871, "c": 6.963}, "sites": [["Rb", "1a", 0, 0, 0], ["Rb", "2d", "1/3", "2/3", 0.288], ["Na", "1b", 0, 0, 0.5], ["B", "2d", "1/3", "2/3", 0.7156], ["O", "6i", 0.1995, 0.8005, 0.712]], "relaxed_in": "r²SCAN", "starting_structure": "a calculated one from the Alexandria database"}, "ground_state": {"method": "r²SCAN", "program": "dft", "energy_above_hull_meV_per_atom": 74, "magnetic_order": "antiferromagnetic"}, "notes_on_the_results": {"notes": ["Electrons: 9.08 mₑ in the ab plane and 270 along c, with a harmonic mean of 13.4. Their density-of-states mass, with all bands and valleys, is 20.0 mₑ. At the edge's own wavevector, the next band of its spin lies 0.02 eV higher. Among the states within 0.1 eV of the edge, that vertical distance falls to zero.", "Holes: 3.39 mₑ in the ab plane and 99 along c, with a harmonic mean of 5.00. Their density-of-states mass, with all bands and valleys, is 8.31 mₑ. At the edge's own wavevector, the next band of its spin lies 0.14 eV lower. Among the states within 0.1 eV of the edge, that vertical distance falls to about 0.07 eV.", "The gap of these bands, 1.03 eV, is well under HSE06's, 1.86, so their edges may be other states than the real ones, or have other shapes.", "The magnetic cell is twice as large as the crystal's primitive cell. That folds the bands, so the next band can be the same one, brought from another wavevector.", "The remaining notes are on the crystal's structure and ground state.", "Where a spin is spread over several atoms, as here, the gap in r²SCAN was typically about half of HSE06's in our tests."], "on_the_method": {"known_error": "We have no test on magnets or on bands as narrow as its electrons' and holes', whose masses depend strongly on the functional, and whose real carriers often hop as small polarons."}}, "run_times": {"this_property": ["r²SCAN single point with band energies, 6 runs (24 atoms, 144 k-points, spin-polarised): from 20 s (bands at 1 k-point) to 2.0 min (bands at 235 k-points) on 16 vCPUs (Intel Xeon), summing to 8.0 min.", "BoltzTraP2, band interpolation and Boltzmann transport (24 atoms, 20 bands, 487 irreducible k-points): 7 s on 4 vCPUs (AMD EPYC).", "Together these used 2.1 vCPU-hours."]}}